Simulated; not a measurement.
{"formula": "Ti3SnO8", "space_group": "Immm", "property": "Mössbauer parameters", "of": {"nucleus": "119Sn"}, "method": {"name": "r²SCAN", "program": "dft", "known_error": "In our tests its isomer shifts missed 27 measured ones by 0.12 mm/s on average, and its splittings were typically a quarter off, and too large for tin(II)."}, "notes": ["The parameters are for atoms at rest. Velocities are for the γ ray of 23.87 keV. The splitting has the sign of eQVzz, for the excited level's tabulated quadrupole moment Q of −132 mb (Stone, IAEA, INDC(NDS)-0833, 2021).", "The isomer shift is against CaSnO₃ or SnO₂, from the density at the nucleus by a straight line that is fitted to the measured shifts of 27 sites. How well it ranks similar crystals hasn't been tested.", "Spin–orbit coupling is left out, which can move the gradients at and beside Sn. In our tests it moved some heavy elements' by next to nothing, and Bi's in Bi₂Se₃ by over half.", "The remaining notes are on the crystal's structure and ground state.", "Another structure of this formula, one from Alexandria in space group P2, lies 14 meV per atom below the crystal.", "The gap in r²SCAN is typically 20 to 30% too narrow, by our tests."], "structure": {"cell": {"a": 6.032, "b": 6.565, "c": 6.568}, "sites": [["Ti", "2a", 0, 0, 0], ["Ti", "4f", 0.2513, 0.5, 0], ["Sn", "2b", 0, 0.5, 0.5], ["O", "4i", 0, 0, 0.3072], ["O", "4j", 0.5, 0, 0.3105], ["O", "8n", 0.2384, 0.1997, 0]], "relaxed_in": "r²SCAN", "starting_structure": "an ordered model of a disordered alloy, made by putting other elements into a structure from the Materials Project or the Crystallography Open Database and relaxing it with the learned potential PET-OMat"}, "values": {"sites": {"Sn": {"isomer_shift_mm_per_s": 0.04, "quadrupole_splitting_mm_per_s": -0.32, "Vzz_1e21_V_per_m2": 3.62, "asymmetry": 0.67, "Vzz_axis": "along b"}}}, "ground_state": {"method": "r²SCAN", "program": "dft", "energy_above_hull_meV_per_atom": 37, "magnetic_order": "none"}, "notes_on_the_results": {"notes": ["By Löwdin's projections, Sn's valence shell holds 0.79 s and 1.46 p electrons, of which the p orbital along the axis of Vzz holds 0.47 electrons, and the two across it 0.50 each on average. These counts move charge from anions to cations, so they compare only between sites with like neighbours, and to about 0.03 electron. In our tests an imbalance of under 0.2 electron followed the gradient poorly. In a few test crystals an s electron was worth about +3.6 mm/s of shift, and a p electron −0.4."]}, "run_times": {"this_property": ["r²SCAN single point with electric field gradients (12 atoms, 288 k-points): 9 s on 4 vCPUs (AMD EPYC).", "r²SCAN single point (12 atoms, 288 k-points): 12 s on 4 vCPUs (AMD EPYC).", "Together these used 84 vCPU-seconds."]}}